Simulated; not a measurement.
{"formula": "Li2SnSe3", "space_group": "Cc", "property": "barrier to an ion's migration", "of": {"ion": "Li", "charge": 1, "mechanism": "interstitial", "path": "the easiest"}, "method": {"name": "r²SCAN+rVV10 in a supercell, on paths from nudged elastic bands in the learned potential PET-MAD", "program": "The DFT code, with UPET 0.3.1 and ASE 3.30 for the paths", "known_error": "For insulators' own interstitials we have compared only four barriers with measurements, and plain r²SCAN was 0.2 to 0.4 eV too low for F in three fluorites, and 0.06 for Ag in AgBr."}, "notes": ["The barrier is the least energy, above the lowest form of one isolated interstitial, at which the hops that were found join into an endless path. The energy to make the interstitial, its binding to other defects, and zero-point motion are left out.", "The supercell has 48 atoms and repeats every 10.6 Å, with the crystal's lattice held. The interstitial is made by adding Li⁺, against a uniform background charge, so no polaron goes with it.", "The potential's own figures, the hops' lengths, the neighbours at the saddle and the size corrections come from structures that the learned potential PET-MAD relaxed and DFT didn't. The potential was trained on r²SCAN, and has no notion of charge.", "Each energy has its own size correction, for the strain between the defect and its periodic copies, which the potential finds in a cell of 288 atoms.", "The limiting hop is that of DFT's path, and needn't be the one that sets the potential's own barrier.", "An element's sites are numbered in the order in which the structure lists them.", "The search follows a limited number of forms and hops, and can miss a lower path.", "Fixed settings of the search for hops, unless a run says otherwise: BFGS relaxes the defect's forms to 0.015 eV/Å or for 150 steps, whichever comes first. Each hop is first relaxed halfway along, in up to 5 of the roomiest ways past the atoms in between. Only hops that may bear on a barrier, and a few more, get a band, by one of those ways. Another way gets one only if its middle lies below that band's top, so a lower way can be missed. A band starts with 5 to 9 images between its ends, and has springs of 1 eV/Å² and the improved tangent. FIRE moves it to 0.3 eV/Å or for 25 steps, and then, with its top image climbing and looser limits for the others, to 0.04 eV/Å or for 80 steps. A band that passes a resting place is split there. A top image that hasn't settled is then moved on its own, by BFGS. A hop is given up if its ends relax to other places, if over 0.12 eV/Å is left on its top image, or if an atom jumps over 2.2 Å between images. In a larger cell BFGS relaxes each form and saddle to 0.01 eV/Å or for 110 steps, with a saddle kept from moving along its unstable mode, or along its band if none is found. It counts as lost there if its fastest atom's distance to one of its 4 nearest neighbours changes by over 0.3 Å. Any band still running 120 minutes into the search is stopped, and so is any relaxation at 180 minutes.", "Fixed settings of the denser bands in PET-MAD: up to 12 hops that still have no saddle, and may decide the easiest path or the barrier that was asked for, get such bands from two starts, and keep the lower. Those have 7 to 35 images between their ends, whatever number the run has set, and springs of 5 eV/Å². FIRE moves them whole for up to 250 steps, and only then do their top images climb, by BFGS. They are given up 220 minutes into the search, and in this potential the search's other two limits on time are 180 minutes longer than usual.", "Fixed settings of DFT's correction of a hop: it takes up to 10 quasi-Newton steps, which start from the potential's force constants and move no atom over 0.2 Å. They end once the next is predicted to change the energy by under 0.02 eV, or 0.06 after the last that is allowed, and that change is added. A saddle whose first forces reach 0.15 eV/Å (rms) is also tested by a step off it, if any step is left.", "The values leave out spin–orbit coupling.", "The remaining notes are on the crystal's structure and ground state.", "The gap in r²SCAN+rVV10 is typically 20 to 30% too narrow, by our tests."], "caution": "Some of these results are doubtful; see the notes after them.", "structure": {"cell": {"a": 12.522, "b": 7.21, "c": 7.826, "beta": 120.98}, "sites": [["Li", "4a", 0, 0.0658, 0], ["Li", "4a", 0.1739, 0.4123, 0.5264], ["Sn", "4a", 0.3172, 0.0852, -0.0068], ["Se", "4a", 0.1235, 0.0972, 0.3746], ["Se", "4a", 0.2921, 0.4174, 0.897], ["Se", "4a", 0.4575, 0.0797, 0.3828]], "relaxed_in": "r²SCAN+rVV10", "starting_structure": "a measured one from the Crystallography Open Database"}, "values": {"barrier_eV": 0.32, "path_crosses_the_crystal": "along c", "hops_calculated_in_DFT": [{"between": "form B and form B", "atoms_move_by_Å": [3.43, 2.28], "saddle_above_the_lowest_form_eV": 0.32}, {"between": "form A and form A", "atoms_move_in_step": false, "atoms_move_by_Å": [2.59, 1.93, 1.32], "saddle_above_the_lowest_form_eV": 0.32}, {"between": "form A and form B", "atoms_move_in_step": false, "atoms_move_by_Å": [3.43, 2.28, 1.32], "saddle_above_the_lowest_form_eV": 0.32}, {"between": "form A and form C", "atoms_move_by_Å": [2.63, 2.42, 1.32], "saddle_above_the_lowest_form_eV": 0.33}, {"between": "form B and form C", "atoms_move_by_Å": [2.46, 2.42], "saddle_above_the_lowest_form_eV": 0.33}, {"between": "form C and form D", "atoms_move_by_Å": [2.42, 2.37], "saddle_above_the_lowest_form_eV": 0.33}, {"between": "form A and form B", "atoms_move_by_Å": [2.64, 1.93], "saddle_above_the_lowest_form_eV": 0.34}, {"between": "form A and form C", "atoms_move_by_Å": [2.24, 1.93], "saddle_above_the_lowest_form_eV": 0.34}, {"between": "form A and form D", "atoms_move_by_Å": [3.42, 1.93], "saddle_above_the_lowest_form_eV": 0.38}, {"between": "form B and form D", "atoms_move_by_Å": [2.46, 2.37], "saddle_above_the_lowest_form_eV": 0.38}, {"between": "form A and form D", "atoms_move_by_Å": [2.63, 2.37, 1.32], "saddle_above_the_lowest_form_eV": 0.38}, {"between": "form B and form D", "atoms_move_by_Å": [2.73, 2.28], "saddle_above_the_lowest_form_eV": 0.38}, {"between": "form A and form C", "atoms_move_by_Å": [3.63, 1.32], "saddle_above_the_lowest_form_eV": 0.39}, {"between": "form C and form C", "atoms_move_by_Å": [2.92, 2.67], "saddle_above_the_lowest_form_eV": 0.39}, {"between": "form C and form D", "atoms_move_in_step": false, "atoms_move_by_Å": [2.92, 2.73], "saddle_above_the_lowest_form_eV": 0.41}], "energy_above_the_lowest_form_eV": {"form A": 0.0, "form B": 0.08, "form C": 0.14}, "neighbours_of_the_ion_that_moves_farthest": {"at_the_limiting_saddle": "3 Se at 2.44 to 2.58 Å and 2 Sn at 3.07 to 3.47 Å", "nearest_other_atom_there": "Li at 2.86 Å", "nearest_Se_there_had_they_not_moved": "2.26 to 2.82 Å"}, "size_correction_in_the_barrier_eV": -0.01, "by_the_learned_potential_alone": {"barrier_eV": 0.3, "energies_along_the_limiting_hop_without_size_correction_eV": [0.02, 0.14, 0.29, 0.35, 0.12, 0.08, 0.04], "limiting_hop_bows_by_Å": 0.7}}, "ground_state": {"method": "r²SCAN+rVV10", "program": "dft", "energy_above_hull_meV_per_atom": 0, "magnetic_order": "none"}, "notes_on_the_results": {"notes": ["As the potential relaxes it, without DFT, the interstitial can rest in several forms. Form A is a pair of Li atoms 2.85 Å apart, in place of one on a site of Li1. Form B, which is 0.04 eV higher, is at (0.57, 0.28, 0.15), with 4 Se at 2.57 to 2.92 Å, 2 Sn at 3.15 Å and 2 Li at 2.65 to 2.77 Å. Form C, which is 0.08 eV higher, is at (0.88, 0.21, 0.18), with 4 Se at 2.54 to 2.96 Å, 1 more Se at 3.14 Å, 2 Sn at 3.19 to 3.42 Å and 3 Li at 2.68 to 3.06 Å. Form D, which is 0.19 eV higher, is at (0.71, 0.21, 0.67), with 4 Se at 2.57 to 2.89 Å, 1 Sn at 2.99 Å and 2 Li at 2.69 to 2.90 Å.", "For the lowest interstitial, the limiting saddle, the other forms and the other saddles, DFT's energy is that of a structure which the potential relaxed and DFT didn't, since DFT's forces on it were already small.", "On the potential's interstitial and saddle, r²SCAN+rVV10 found forces of 0.05 eV/Å (rms), for which the change from relaxing, under 0.02 eV, was only estimated.", "Of 40 candidate hops, the potential has a finished band for 31. The search dropped 1 of the 40 beforehand, for lying over about 5 eV halfway or for sliding to another resting place. With no correction for the cell's size, it has the limiting hop's top at 0.35 eV. The lowest hops that this calculation left to the potential are one from form A to form B, of 1.32 Å, with its top at 0.05 eV; one from form B to form C, in which 2 atoms move together, by 2.67 and 2.28 Å, at 0.39 eV; one from form A to form D, in which 2 atoms move together, by 2.69 and 1.93 Å, at 0.44 eV. Those with no finished band include one from form C to form D, of 4.12 Å, whose roughly relaxed middle lies at 0.50 eV.", "Joining hops into one network in all three directions takes 0.34 eV, by a calculation that rests partly on structures which only the potential relaxed.", "To the potential this lattice is squeezed, with a mean pressure of 0.7 GPa, which can shift its own values.", "In the supercell the potential has 0.30 eV for the saddle that limits its own easiest path, and on the same structures, with no atom moved, a second potential, PET-OMat, has 0.32 eV."]}, "run_times": {"this_property": ["The learned potential PET-MAD, relaxations and nudged elastic bands for an interstitial's hops, then single points of the smaller cell in PET-OMat (49 atoms, at least 31 paths, minima and saddles relaxed again with 289 atoms): 18 min on 16 vCPUs (Intel Xeon).", "The learned potential PET-MAD, finite-difference Hessian to precondition DFT's steps, 18 runs (49 atoms): 23 to 29 s each on 4 vCPUs, summing to 7.7 min.", "r²SCAN+rVV10 single point, 18 runs (49 atoms, 1 k-point, charged cell): 17 to 71 s each on 4 vCPUs, summing to 11 min.", "Together these used 6.1 vCPU-hours."]}}